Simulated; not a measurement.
{"formula": "Pu3Sb", "space_group": "Pm-3m", "property": "orbital make-up of the electronic states", "method": {"name": "r²SCAN+rVV10, with Löwdin's projections of the states", "program": "our DFT code", "known_error": "In our tests on 61 crystals, our DFT code and VASP agreed within 0.05 eV on a centre and 1 point on a share nine times in ten, but another choice of orbitals often changes a share by 10 to 60% of itself, and typically moves a centre by 0.1 eV, or by 0.3 for an early metal's d and 0.7 for a metal's p."}, "notes": ["Our DFT code projects the states on free atoms' orbitals, made orthogonal by Löwdin's method, and our own script averages over energy, so counts and shares are approximate.", "A shell's centre is the mean energy of the middle 80% of its filled states, over all its element's atoms, and its marks are the means around their 10% and 90% points. Its count includes its share of the bonds, so a formally empty shell has one too.", "Energies are from the Fermi level, and states are counted down to −12 eV, or −17 for Pu 6d, Sb 5s and Sb 5p. A shell may have gaps between its marks, so its centre is a mean and needn't be a level. Weight in a distant band can pull a mark far out, and the centre too.", "In reality the 5f states of Pu are much changed by spin–orbit coupling and by correlation, which are left out, so their figures are only a rough guide.", "Densities of states are of both spins, and are converged to about 5%, except beside narrow peaks and in dips. Those at the Fermi level are averaged over about 0.1 eV, so beside a steep edge they take in its tail.", "The rest of the states lies in shells that aren't named, such as most elements' outer s, or in no orbital, as between the atoms. Most metals' empty p shells aren't projected on, so their neighbours' counts and shares take in part of that weight.", "The d shell of Pu is wide enough to take in part of the neighbours' states, so its weight in the filled states and at the Fermi level can be too high.", "These states are calculated without spin–orbit coupling, which would split Sb 5p.", "The remaining notes are on the crystal's structure and ground state.", "A partly filled 5f shell has several states in r²SCAN, and a calculation can end in one that is up to 0.1 eV per atom above the lowest, with another gap and another ranking of the magnetic orders. In our tests, r²SCAN's volumes for metals with moments on plutonium ran from 6% too small to 10% too large.", "The ground state's moments on plutonium are the spins alone, without the orbital moments that spin–orbit coupling brings. The real moments on plutonium, and their order, may be quite different, and in many such metals they vanish.", "DFT can miss strong correlation in the 5f bands of plutonium, so the real states at the Fermi level may be quite different.", "r²SCAN+rVV10 can give a metal moments that are too large, or that the real one lacks, and can choose the wrong order."], "caution": "The crystal's structure or ground state is in some doubt; see the notes after the results.", "structure": {"cell": {"a": 4.73}, "sites": [["Pu", "3c", 0, 0.5, 0.5], ["Sb", "1a", 0, 0, 0]], "relaxed_in": "r²SCAN+rVV10", "starting_structure": "a calculated one from the Alexandria database"}, "values": {"filled_shells": {"Pu 6d": {"electrons_per_atom": 2.1, "centre_eV": -2.42, "lower_mark_eV": null, "upper_mark_eV": -0.7}, "Pu 5f": {"electrons_per_atom": 5.5, "centre_eV": -1.17, "lower_mark_eV": -1.9, "upper_mark_eV": -0.4}, "Sb 5s": {"electrons_per_atom": 1.2, "centre_eV": -9.98, "lower_mark_eV": -10.3, "upper_mark_eV": -8.9}, "Sb 5p": {"electrons_per_atom": 3.1, "centre_eV": -3.35, "lower_mark_eV": -4.5, "upper_mark_eV": -2.3}}, "states_at_the_fermi_level_per_eV_per_atom": 3.0, "mean_states_per_eV_per_atom_in_ranges_from_the_fermi_level": {"−1.5 to 0 eV": 2.44, "−0.3 to 0 eV": 1.31, "0 to 0.3 eV": 2.07, "0 to 1.5 eV": 1.71}, "shares_at_the_fermi_level_percent": {"Pu 5f": 88, "Pu 6d": 9, "Sb 5p": 1, "the rest": 2}, "states_at_the_fermi_level_per_eV_per_atom_of_its_element": {"Pu 6d": 0.37, "Pu 5f": 3.5, "Sb 5s": 0.011, "Sb 5p": 0.11}}, "ground_state": {"method": "r²SCAN+rVV10", "program": "our DFT code", "energy_above_hull_meV_per_atom": 0, "magnetic_order": "ferromagnetic"}, "notes_on_the_results": {"notes": ["Part of Pu 6d lies far down, among the s bands, which pull its lower mark down to −6.5 eV, so that isn't given as a value.", "Within 1.5 eV of the Fermi level the density of states, per eV and atom and averaged over about 0.1 eV, is highest (4.40) at −0.90 eV. It stays above half of that from −1.83 to −0.78 eV, which reaches beyond those 1.5 eV. Within 1.5 eV of the Fermi level it is lowest (0.52) at −0.25 eV.", "The remaining notes are on the crystal's structure and ground state.", "Spin–orbit coupling takes the ground state's density of states at the Fermi level from 3.00 to 1.58 per eV per atom. So large a change may come from a sharp peak, and is then unreliable."]}, "run_times": {"this_property": ["Our DFT code, r²SCAN+rVV10 single point with density of states (4 atoms, 8×8×8 k-mesh, 14×14×14 k-mesh for the density of states, spin-polarised): 61 s on 4 vCPUs (Intel Xeon)."]}}